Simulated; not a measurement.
{"formula": "Y3RhGa3Ge2", "space_group": "P-62m", "property": "plasma frequency and Fermi velocity", "method": {"name": "r²SCAN", "program": "The DFT code and BoltzTraP2 26.3.1", "known_error": "In our tests on 28 metals, its plasma frequencies missed the measured ones by 13% in the median and were mostly too high, most of all in the magnets Fe and FeSn, at 1.7 and 2.6 times the measured."}, "notes": ["BoltzTraP2 interpolated the bands from 126 irreducible k-points. The sums over the Fermi surface are at 300 K, without spin–orbit coupling. The plasma frequency is Drude's, unscreened. All electrons are taken to have one mean free path λ, which isn't calculated. Correlations that make electrons heavier are left out."], "values": {"plasma_frequency_eV": 2.88, "rms_fermi_velocity_1e5_m_per_s": 5.1, "resistivity_times_mean_free_path_1e-16_ohm_m2": 31.6, "lowest_plasma_frequency_eV": 2.71, "highest_plasma_frequency_eV": 3.2, "resistivity_times_mean_free_path_along_best_axis_1e-16_ohm_m2": 23.2, "resistivity_times_mean_free_path_along_worst_axis_1e-16_ohm_m2": 38.5}, "structure": {"cell": {"a": 6.95, "c": 4.2}, "sites": [["Y", "3f", 0.4101, 0, 0], ["Rh", "1a", 0, 0, 0], ["Ga", "3g", 0.7688, 0, 0.5], ["Ge", "2d", "1/3", "2/3", 0.5]], "relaxed_in": "r²SCAN", "starting_structure": "a calculated one from the Alexandria database"}, "ground_state": {"method": "r²SCAN", "program": "dft", "energy_above_hull_meV_per_atom": 0, "magnetic_order": "none"}, "notes_on_the_results": {"notes": ["The plasma frequency is 2.71 eV in the ab plane and 3.20 along c, with a root mean square of 2.88. On their own k-mesh, these sums have 0.24 states per eV and atom at the Fermi level.", "The resistivity times λ is 38.5 × 10⁻¹⁶ Ω m² in the ab plane and 23.2 along c, with a harmonic mean of 31.6."]}, "run_times": {"this_property": ["r²SCAN single point with band energies (9 atoms, 360 k-points, bands at 48 k-points): 31 s on 4 vCPUs (Intel Xeon).", "r²SCAN single point with band energies, 2 runs (9 atoms, 360 k-points): 9 s (bands at 126 k-points) and 19 s (bands at 320 k-points) on 16 vCPUs (AMD EPYC).", "BoltzTraP2, band interpolation and Boltzmann transport, 2 runs (9 atoms, 6 bands): 4 s (48 irreducible k-points) and 5 s (126 irreducible k-points) on 4 vCPUs (AMD EPYC).", "Together these used 10 vCPU-minutes."]}}